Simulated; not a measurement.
{"formula": "RhGe13Si17P", "space_group": "P1", "property": "orbital make-up of the electronic states", "method": {"name": "r²SCAN, with Löwdin's projections of the states", "program": "our DFT code", "known_error": "In our tests on 61 crystals, our DFT code and VASP agreed within 0.05 eV on a centre and 1 point on a share nine times in ten, but another choice of orbitals often changes a share by 10 to 60% of itself, and typically moves a centre by 0.1 eV, or by 0.3 for an early metal's d and 0.7 for a metal's p."}, "notes": ["Our DFT code projects the states on free atoms' orbitals, made orthogonal by Löwdin's method, and our own script averages over energy, so counts and shares are approximate.", "A shell's centre is the mean energy of the middle 80% of its filled states, over all its element's atoms, and its marks are the means around their 10% and 90% points. Its count includes its share of the bonds, so a formally empty shell has one too.", "Energies are from the Fermi level, and states are counted down to −12 eV, or −17 for Ge 4s, Ge 4p, Si 3p and P 3p. A shell may have gaps between its marks, so its centre is a mean and needn't be a level. Weight in a distant band can pull a mark far out, and the centre too.", "Densities of states are of both spins, and are converged to about 5%, except beside narrow peaks and in dips. Those at the Fermi level are averaged over about 0.1 eV, so beside a steep edge they take in its tail.", "The rest of the states lies in shells that aren't named, such as most elements' outer s, or in no orbital, as between the atoms. Most metals' empty p shells aren't projected on, so their neighbours' counts and shares take in part of that weight."], "caution": "The crystal's structure or ground state is in some doubt; see the notes after the results.", "structure": {"cell": {"a": 6.791, "b": 10.235, "c": 10.226, "alpha": 81.72, "beta": 72.14, "gamma": 84.31}, "sites": [["Rh", "1a", -0.0054, -0.0044, -0.0104], ["Ge", "1a", 0.0297, 0.5117, 0.4957], ["Ge", "1a", 0.0244, 0.3807, 0.8818], ["Ge", "1a", 0.0391, 0.1243, 0.64], ["Ge", "1a", 0.141, 0.0864, 0.397], ["Ge", "1a", 0.1362, 0.1883, 0.0225], ["Ge", "1a", 0.1625, 0.3376, 0.6419], ["Ge", "1a", 0.5265, 0.6959, 0.4398], ["Ge", "1a", 0.5174, 0.0704, 0.321], ["Ge", "1a", 0.5156, 0.1918, 0.9488], ["Ge", "1a", 0.532, 0.5731, 0.8168], ["Ge", "1a", 0.6605, 0.1443, 0.7093], ["Ge", "1a", 0.6535, 0.2804, 0.3311], ["Ge", "1a", 0.6577, 0.6545, 0.1977], ["Si", "1a", 0.0335, 0.8827, 0.3623], ["Si", "1a", 0.0249, 0.2607, 0.2506], ["Si", "1a", 0.0387, 0.7595, 0.7501], ["Si", "1a", 0.0341, 0.6412, 0.1187], ["Si", "1a", 0.1535, 0.7181, 0.5131], ["Si", "1a", 0.1551, 0.8512, 0.122], ["Si", "1a", 0.157, 0.5871, 0.8913], ["Si", "1a", 0.1556, 0.4657, 0.258], ["Si", "1a", 0.1916, 0.9517, 0.7743], ["Si", "1a", 0.5237, 0.831, 0.061], ["Si", "1a", 0.5229, 0.4502, 0.1869], ["Si", "1a", 0.5345, 0.3219, 0.5692], ["Si", "1a", 0.55, 0.9396, 0.6796], ["Si", "1a", 0.6571, 0.5238, 0.5811], ["Si", "1a", 0.6512, 0.3972, 0.9599], ["Si", "1a", 0.6707, 0.7793, 0.8296], ["Si", "1a", 0.6693, 0.8963, 0.4488], ["P", "1a", 0.643, 0.0242, 0.0916]], "relaxed_in": "r²SCAN", "starting_structure": "a calculated one from the Open Quantum Materials Database"}, "values": {"filled_shells": {"Rh 4d": {"electrons_per_atom": 8.4, "centre_eV": -3.18, "lower_mark_eV": -5.2, "upper_mark_eV": -1.5}, "Ge 4s": {"electrons_per_atom": 1.3, "centre_eV": -9.66, "lower_mark_eV": -12.3, "upper_mark_eV": -5.3}, "Ge 4p": {"electrons_per_atom": 2.7, "centre_eV": -4.09, "lower_mark_eV": -9.3, "upper_mark_eV": -1.7}, "Si 3p": {"electrons_per_atom": 2.7, "centre_eV": -4.22, "lower_mark_eV": -9.3, "upper_mark_eV": -1.8}, "P 3p": {"electrons_per_atom": 3.6, "centre_eV": -4.56, "lower_mark_eV": -8.7, "upper_mark_eV": -1.5}}, "states_at_the_fermi_level_per_eV_per_atom": 0.023, "mean_states_per_eV_per_atom_in_ranges_from_the_fermi_level": {"−1.5 to 0 eV": 0.14, "−0.3 to 0 eV": 0.023, "0 to 0.3 eV": 0.11, "0 to 1.5 eV": 0.24}, "shares_at_the_fermi_level_percent": {"Si 3p": 30, "Ge 4p": 22, "Rh 4d": 17, "Ge 4s": 9, "P 3p": 4, "the rest": 19}, "states_at_the_fermi_level_per_eV_per_atom_of_its_element": {"Rh 4d": 0.13, "Ge 4s": 0.005, "Ge 4p": 0.013, "Si 3p": 0.013, "P 3p": 0.029}}, "ground_state": {"method": "r²SCAN", "program": "our DFT code", "energy_above_hull_meV_per_atom": 76, "magnetic_order": "none"}, "notes_on_the_results": {"notes": ["Within 1.5 eV of the Fermi level the density of states, per eV and atom and averaged over about 0.1 eV, is highest (0.45) at the upper end of that range. Within 1.5 eV of the Fermi level it is lowest (0.015) at −0.05 eV.", "The remaining notes are on the crystal's structure and ground state.", "The ground state's bands, in r²SCAN, touch or overlap only slightly, and that functional can close a real gap."]}, "run_times": {"this_property": ["Our DFT code, r²SCAN single point with density of states (32 atoms, 96 k-points, 490-point k-mesh for the density of states): 16 min on 16 vCPUs (Intel Xeon)."]}}